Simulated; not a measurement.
{"formula": "C11H8AuCl2N", "space_group": "Cc", "property": "spin–orbit splittings at the band edges", "method": {"name": "r²SCAN with spin–orbit coupling", "program": "dft", "known_error": "In our tests on 11 semiconductors with no atom heavier than tellurium, r²SCAN's split-off energies were typically 5% under the measured ones (in Carrier and Wei, arXiv:cond-mat/0403409), while its gaps are usually too narrow, and its spin splittings have had only one test against measurement (Sakano et al., arXiv:1205.3005)."}, "notes": ["The bands, and so the gap, were made self-consistent with spin–orbit coupling, with no atom moved.", "Coordinates of k are in the reciprocal axes of the conventional cell.", "The remaining notes are on the crystal's structure and ground state.", "In a crystal of molecules, the gap in r²SCAN+rVV10 was typically 35 to 45% narrower than by G₀W₀ in our tests."], "values": {"r²SCAN_gap_without_the_coupling_eV": 2.69, "r²SCAN_gap_with_the_coupling_eV": 2.7, "valence_top_at": "near k = (0.75, 0, −0.29)", "conduction_bottom_at": "zone-boundary point k = (1, 0, 0)", "valence_spin_splitting_meV": 5, "conduction_spin_splitting_meV": 0, "conduction_spin_splitting_coefficient_α_eV_Å": 0.08}, "structure": {"cell": {"a": 14.044, "b": 10.048, "c": 7.336, "beta": 93.78}, "sites": [["N", "4a", 0.0028, 0.1747, 0.0056], ["H", "4a", 0.0571, 0.4915, 0.9242], ["H", "4a", 0.1219, 0.2595, 0.9064], ["H", "4a", 0.1659, 0.4264, 0.2532], ["H", "4a", 0.2373, 0.3532, 0.6981], ["H", "4a", 0.2541, 0.2207, 0.1923], ["H", "4a", 0.3031, 0.1739, 0.6266], ["H", "4a", 0.3932, 0.0222, 0.0353], ["H", "4a", 0.4164, 0.2334, 0.0791], ["Au", "4a", 0.0486, 0.0178, 0.4856], ["C", "4a", 0.0154, 0.4075, 0.9652], ["C", "4a", 0.0524, 0.2803, 0.9551], ["C", "4a", 0.2364, 0.4333, 0.2026], ["C", "4a", 0.2766, 0.4435, 0.673], ["C", "4a", 0.286, 0.317, 0.1683], ["C", "4a", 0.368, 0.4358, 0.6091], ["C", "4a", 0.3744, 0.1856, 0.581], ["C", "4a", 0.3774, 0.3236, 0.1048], ["C", "4a", 0.4142, 0.3117, 0.5682], ["C", "4a", 0.4183, 0.4466, 0.0769], ["C", "4a", 0.4252, 0.0756, 0.5289], ["Cl", "4a", 0.0864, 0.2387, 0.4648], ["Cl", "4a", 0.1989, 0.039, 0.8701]], "relaxed_in": "r²SCAN+rVV10", "starting_structure": "a measured one from the Crystallography Open Database"}, "ground_state": {"method": "r²SCAN+rVV10", "program": "dft", "energy_above_hull_meV_per_atom": 229, "magnetic_order": "none"}, "notes_on_the_results": {"notes": ["Without the coupling, neither edge is a threefold level that lies clear of the other bands, so no split-off energy is given.", "Spins at the valence edge: the band's two branches lie 5.4 meV apart. The edge is a valley away from the k-points at which time reversal makes them meet, so it has no linear coefficient. Of such points the band comes nearest to the edge at the zone-boundary point k = (0.5, 0.5, −0.5), 35 meV lower, near which its branches part by 2αk, with α of 0.06 eV Å roughly along [2 1 1], under 0.05 along [1 −3 −2], and next to nothing at right angles to both.", "Spins at the conduction edge: the band's two branches lie within 1 meV of each other. Near the zone-boundary point k = (1, 0, 0) they part by 2αk, with a linear coefficient α of 0.08 eV Å along [0 1 0], under 0.05 roughly along [1 0 −1], and next to nothing at right angles to both. The spins mix Rashba's pattern with Dresselhaus's. Their component along any one axis makes up at most 88% of their squared length, with each direction of k weighted by its splitting squared. Rashba's pattern makes up 52% of the spins' squared length, with the same weights.", "The remaining notes are on the crystal's structure and ground state.", "Its volume ends 6% smaller and its cell's c ends 6% shorter than in the measured structure from which it began. The calculation leaves out thermal and zero-point expansion."]}, "run_times": {"this_property": ["r²SCAN single point, 2 runs (46 atoms): 5 s (24 k-points) and 14 s (80 k-points) on 16 vCPUs (AMD EPYC).", "r²SCAN single point with band energies, 3 runs (46 atoms, 24 k-points): from 11 s (bands at 17 k-points) to 20 s (bands at 69 k-points) on 16 vCPUs, summing to 49 s.", "r²SCAN+SOC single point with band energies (46 atoms, 24 k-points, with a search for the band edges over many further k-points): 71 s on 16 vCPUs (AMD EPYC).", "Together these used 37 vCPU-minutes."]}}